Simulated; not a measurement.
{"material": "amorphous Dy₀.₇Hf₀.₃O₁.₆₅ on 4H-SiC", "family": "amorphous insulators on GaN and silicon carbide", "design": {"channel": "4H-SiC", "host": "Dy", "guest": "Hf", "share": 0.3, "nitrogen": 0}, "what": "one cell of amorphous Dy₀.₇Hf₀.₃O₁.₆₅", "formula": "Dy26Hf11O61", "method": "Quenched from the melt with the learned potential PET-MAD, which also gave the vibrations, and relaxed with its cell in r²SCAN (our DFT code). The gap with vibrations is from one snapshot, so its difference from the gap at rest is noisy. A gap is at Γ. It passes over one filled level for every 20 anions, and up to as many empty ones that are spread over fewer than ten atoms. The optical permittivity is from r²SCAN in VASP.", "check_against_measurements": {"summary": "Barriers for holes were compared with 18 photoemission values from three groups, mostly of simple oxides on GaN. A change of insulator within one group's values was 0.63 eV off, against 1.03 eV for predicting no change, but among the metal oxides alone it was hardly better than predicting no change. Barriers for electrons failed the same check (1.6 eV off, no better than no change), and oxynitrides, the interface's own dipole and the other properties are unchecked.", "properties": {"barrier for holes": {"bar": "missed, with an error in a change of 0.63 eV, where 0.5 was allowed and predicting no change gives 1.03", "least_change_taken_as_resolved": "0.65 eV"}}, "failed": {"barrier for electrons": "an error in a change of 1.63 eV, against a bar of 0.50 and 1.60 for predicting no change"}}, "known_limit": "Against 12 measured cases on GaN and SiC, ten of this method's conduction edges were within about 0.8 eV, as often high as low. MgO's was about 3 eV too low, and that of an oxide of Al and Ti 1.5 eV too high. So a change in the barrier for electrons between insulators was no better than predicting none. Where our DFT code holds a lanthanide's 4f shell in the core, it uses pslibrary's PAW files with an added f projector. That projector was set by agreement with VASP, so a repeat in VASP isn't wholly independent.", "caveats": ["The learned potential treated Dy as Y. DFT has Dy with its 4f shell in the core, so the edges leave out any 4f levels.", "By our own rule, a cell is partly crystallised if its cations' strongest Bragg peak is over half a perfect crystal's. Glassy ones have 0.15 to 0.4 of it, and some lie between.", "The hybrid's gaps of these glasses can miss those of real films by about 2 eV either way. Silica's is 9.9 eV against a measured 8.9 (Afanas'ev and Stesmans, 2000), and MgO's barriers on GaN are 2.3 eV for holes and 0.1 for electrons, against a measured 1.2 and 2.8 (Supardan and colleagues, 2019)."], "quench_ps": 13.8, "partly_crystallised": false, "density_g_cm3": 8.609, "optical_permittivity_zz": 3.941, "gap_ev": {"r2scan": 4.381, "hse06": 5.378, "dielectric_dependent_pbe0": 6.15, "dielectric_dependent_pbe0_with_vibrations": 6.002}, "cations": {"Dy": {"anions_around": 6.538, "median_bond_angstrom": 2.301}, "Hf": {"anions_around": 5.909, "median_bond_angstrom": 2.089}}, "largest_force_left_ev_angstrom": 0.013, "structure_from_learned_potential": {"lattice_angstrom": [[11.199, 0.0, 0.0], [0.0, 11.199, 0.0], [0.0, 0.0, 11.199]], "sites_fractional": [["Dy", 0.9613, 0.0608, 0.3885], ["O", 0.955, 0.8632, 0.8503], ["O", 0.8351, 0.6744, 0.2507], ["Hf", 0.357, 0.348, 0.9186], ["Dy", 0.1967, 0.8247, 0.5298], ["Dy", 0.3743, 0.0093, 0.0888], ["Hf", 0.5583, 0.155, 0.8958], ["Dy", 0.8087, 0.8774, 0.2062], ["O", 0.274, 0.6867, 0.6666], ["O", 0.1385, 0.0258, 0.4776], ["O", 0.611, 0.5548, 0.1917], ["Dy", 0.7141, 0.4723, 0.5861], ["O", 0.1469, 0.1011, 0.8228], ["O", 0.2271, 0.6475, 0.1359], ["O", 0.5495, 0.5203, 0.4355], ["Hf", 0.4242, 0.3875, 0.3742], ["Dy", 0.4276, 0.6319, 0.5614], ["O", 0.8254, 0.3181, 0.7084], ["Dy", 0.93, 0.372, 0.3339], ["Hf", 0.6777, 0.618, 0.3482], ["O", 0.7687, 0.5639, 0.7534], ["O", 0.109, 0.2531, 0.6255], ["O", 0.9935, 0.9124, 0.1446], ["O", 0.3749, 0.4948, 0.2455], ["Hf", 0.7555, 0.1698, 0.6188], ["Dy", 0.9958, 0.2067, 0.7817], ["O", 0.0256, 0.743, 0.5995], ["O", 0.2059, 0.3664, 0.008], ["Dy", 0.4337, 0.6327, 0.1183], ["Dy", 0.6446, 0.1403, 0.3526], ["Dy", 0.724, 0.8519, 0.5381], ["O", 0.9106, 0.0882, 0.9335], ["Hf", 0.5881, 0.8336, 0.9551], ["O", 0.0099, 0.206, 0.2434], ["Dy", 0.7906, 0.5657, 0.0932], ["Dy", 0.1572, 0.8229, 0.191], ["O", 0.5284, 0.4954, 0.6712], ["Dy", 0.1099, 0.535, 0.0197], ["O", 0.5304, 0.3258, 0.8349], ["O", 0.8, 0.3694, 0.1772], ["Dy", 0.596, 0.3615, 0.1128], ["O", 0.3076, 0.3732, 0.7473], ["O", 0.7372, 0.9191, 0.0071], ["O", 0.431, 0.147, 0.7279], ["O", 0.7146, 0.4386, 0.9583], ["Hf", 0.4634, 0.3146, 0.6567], ["Dy", 0.3054, 0.1005, 0.376], ["O", 0.2457, 0.8767, 0.9917], ["O", 0.7977, 0.4877, 0.4059], ["O", 0.4866, 0.8286, 0.1097], ["O", 0.6223, 0.2907, 0.57], ["O", 0.9533, 0.3179, 0.9493], ["Dy", 0.9431, 0.6697, 0.4391], ["O", 0.0166, 0.4828, 0.7526], ["Dy", 0.0815, 0.9872, 0.9664], ["Dy", 0.153, 0.4373, 0.618], ["O", 0.2795, 0.2781, 0.2869], ["O", 0.0507, 0.4955, 0.4494], ["O", 0.7916, 0.0707, 0.2441], ["O", 0.307, 0.4815, 0.4881], ["O", 0.1059, 0.7365, 0.3573], ["O", 0.4863, 0.0535, 0.2821], ["O", 0.4522, 0.7188, 0.8711], ["O", 0.754, 0.6667, 0.5202], ["O", 0.4175, 0.2089, 0.0128], ["Dy", 0.2398, 0.1065, 0.6564], ["O", 0.8736, 0.888, 0.4074], ["Dy", 0.4617, 0.8693, 0.3661], ["Dy", 0.589, 0.5489, 0.8521], ["O", 0.6453, 0.7992, 0.3378], ["Dy", 0.9813, 0.6843, 0.7784], ["O", 0.8417, 0.2036, 0.457], ["Dy", 0.8519, 0.1971, 0.089], ["O", 0.6579, 0.6744, 0.9899], ["O", 0.6491, 0.0402, 0.5323], ["O", 0.2883, 0.9148, 0.7207], ["Hf", 0.1598, 0.2707, 0.1601], ["O", 0.6719, 0.864, 0.7715], ["O", 0.3819, 0.2506, 0.5055], ["Hf", 0.813, 0.967, 0.839], ["O", 0.5578, 0.3015, 0.2921], ["O", 0.929, 0.5794, 0.9596], ["O", 0.4883, 0.9869, 0.9126], ["O", 0.1506, 0.6702, 0.8803], ["O", 0.3368, 0.7235, 0.4079], ["O", 0.6629, 0.1938, 0.0336], ["O", 0.5309, 0.8042, 0.5581], ["Dy", 0.494, 0.9599, 0.6758], ["O", 0.6793, 0.104, 0.7778], ["O", 0.0769, 0.4417, 0.2016], ["Dy", 0.2043, 0.5625, 0.3279], ["O", 0.192, 0.1084, 0.0938], ["O", 0.8839, 0.0575, 0.6831], ["Hf", 0.2865, 0.774, 0.8317], ["O", 0.375, 0.9833, 0.5131], ["O", 0.2896, 0.9375, 0.2605], ["Hf", 0.8639, 0.4372, 0.8481], ["O", 0.4493, 0.4807, 0.9934]]}, "structure_after_r2scan": {"lattice_angstrom": [[11.261, -0.75, -0.09], [-0.75, 11.192, -0.067], [-0.09, -0.067, 11.014]], "sites_fractional": [["Dy", 0.9867, 0.098, 0.4663], ["O", 0.9324, 0.8556, 0.8328], ["O", 0.8491, 0.6846, 0.2521], ["Hf", 0.3284, 0.3007, 0.9181], ["Dy", 0.2151, 0.8309, 0.5105], ["Dy", 0.375, 0.0067, 0.0997], ["Hf", 0.543, 0.1477, 0.8766], ["Dy", 0.8321, 0.8931, 0.2269], ["O", 0.3516, 0.7797, 0.6707], ["O", 0.1577, 0.0242, 0.4887], ["O", 0.6262, 0.5543, 0.1735], ["Dy", 0.709, 0.4976, 0.5798], ["O", 0.1941, 0.1538, 0.8571], ["O", 0.2215, 0.6415, 0.1305], ["O", 0.5524, 0.5323, 0.4376], ["Hf", 0.4145, 0.3947, 0.3731], ["Dy", 0.4362, 0.646, 0.56], ["O", 0.846, 0.284, 0.7479], ["Dy", 0.9164, 0.363, 0.3261], ["Hf", 0.6872, 0.624, 0.3344], ["O", 0.8303, 0.5491, 0.7312], ["O", 0.0879, 0.224, 0.6254], ["O", 0.9859, 0.8828, 0.1038], ["O", 0.3675, 0.5045, 0.2508], ["Hf", 0.7518, 0.1776, 0.6212], ["Dy", 0.0335, 0.2479, 0.8302], ["O", 0.0627, 0.7162, 0.5991], ["O", 0.1851, 0.3392, 0.0056], ["Dy", 0.4137, 0.6307, 0.1081], ["Dy", 0.6548, 0.1675, 0.3383], ["Dy", 0.7438, 0.874, 0.5245], ["O", 0.9339, 0.0903, 0.9155], ["Hf", 0.5799, 0.845, 0.9547], ["O", 0.0029, 0.1908, 0.277], ["Dy", 0.7951, 0.6266, 0.0656], ["Dy", 0.1415, 0.8095, 0.1774], ["O", 0.5318, 0.5084, 0.6763], ["Dy", 0.1068, 0.5101, 0.0062], ["O", 0.5184, 0.3252, 0.8415], ["O", 0.7612, 0.3038, 0.205], ["Dy", 0.5966, 0.3546, 0.108], ["O", 0.3037, 0.3536, 0.7422], ["O", 0.7289, 0.962, 0.9905], ["O", 0.4297, 0.1394, 0.7186], ["O", 0.7106, 0.4646, 0.9591], ["Hf", 0.465, 0.32, 0.6604], ["Dy", 0.3178, 0.0972, 0.3736], ["O", 0.2387, 0.8777, 0.0053], ["O", 0.7969, 0.4926, 0.4007], ["O", 0.4885, 0.8347, 0.1198], ["O", 0.6324, 0.3024, 0.5938], ["O", 0.9389, 0.3313, 0.9871], ["Dy", 0.9511, 0.6501, 0.4452], ["O", 0.0489, 0.4461, 0.7908], ["Dy", 0.0904, 0.9818, 0.9456], ["Dy", 0.1456, 0.4177, 0.6149], ["O", 0.2662, 0.2758, 0.3017], ["O", 0.0462, 0.4812, 0.4562], ["O", 0.7566, 0.0581, 0.2317], ["O", 0.3018, 0.4847, 0.4981], ["O", 0.1084, 0.7243, 0.352], ["O", 0.4853, 0.0603, 0.2736], ["O", 0.4348, 0.7038, 0.9044], ["O", 0.7697, 0.6865, 0.5138], ["O", 0.4241, 0.1902, 0.0148], ["Dy", 0.2353, 0.1007, 0.6698], ["O", 0.9002, 0.9217, 0.4078], ["Dy", 0.4786, 0.8724, 0.3468], ["Dy", 0.5557, 0.5441, 0.8703], ["O", 0.6621, 0.7997, 0.3204], ["Dy", 0.993, 0.6863, 0.7767], ["O", 0.8393, 0.2264, 0.4645], ["Dy", 0.8225, 0.1621, 0.0745], ["O", 0.6623, 0.6996, 0.9682], ["O", 0.643, 0.0482, 0.5115], ["O", 0.1961, 0.9242, 0.7623], ["Hf", 0.1428, 0.2553, 0.1766], ["O", 0.6561, 0.857, 0.7688], ["O", 0.3802, 0.2546, 0.5085], ["Hf", 0.8106, 0.9653, 0.8202], ["O", 0.5303, 0.3068, 0.29], ["O", 0.9416, 0.5821, 0.9595], ["O", 0.4632, 0.9661, 0.8952], ["O", 0.1664, 0.6664, 0.8653], ["O", 0.3427, 0.7205, 0.406], ["O", 0.6666, 0.2123, 0.9946], ["O", 0.5521, 0.8115, 0.5283], ["Dy", 0.5066, 0.9523, 0.6539], ["O", 0.6617, 0.0894, 0.7636], ["O", 0.0771, 0.4273, 0.2036], ["Dy", 0.2022, 0.5601, 0.3295], ["O", 0.1881, 0.0999, 0.1114], ["O", 0.8557, 0.0316, 0.643], ["Hf", 0.2912, 0.7994, 0.8442], ["O", 0.3802, 0.974, 0.507], ["O", 0.2839, 0.9231, 0.2667], ["Hf", 0.8549, 0.4266, 0.8632], ["O", 0.4239, 0.4599, 0.9975]]}, "run_times": ["r²SCAN and HSE06 on the channel's crystal in our DFT code (8 atoms): 8 s on 16 vCPUs (Intel Xeon).", "melt, quench and vibrations of the glass with PET-MAD, 6 runs (98 atoms): 1,525 to 2,389 s each on 4 vCPUs (AMD EPYC).", "r²SCAN relaxation of the glass in our DFT code, 6 runs (98 atoms): 122 to 829 s each on 16 vCPUs (AMD EPYC).", "levels of the glass in our DFT code, once with HSE06 and twice with dielectric-dependent PBE0, 6 runs (98 atoms): 315 to 816 s each on 16 vCPUs (AMD EPYC, Intel Xeon).", "melt and quench of the insulator on the channel with PET-MAD, 10 runs (270 atoms): 960 to 3,672 s each on 16 vCPUs (AMD EPYC).", "r²SCAN relaxation of the stack in our DFT code, 10 runs (366 atoms): 210 to 663 s each on 16 vCPUs (AMD EPYC, Intel Xeon)."]}